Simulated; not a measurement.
{"formula": "ScZrGa", "space_group": "P6_3/mmc", "property": "Bader charges", "method": {"name": "r²SCAN, with Bader's analysis of the density", "program": "our DFT code", "known_error": "In our tests on over 100 crystals, our DFT code's and VASP's mean charges of an element differed by 0.01 e in the median, and by about 0.3 e at most, in perchlorates, where our DFT code's match a calculation with all the electrons."}, "notes": ["A Bader charge is not an oxidation state: in a salt it's usually smaller, and in an alloy it also counts how the atoms share the space.", "Our own script averages the atoms' charges, and gives any maximum of the density on a bond between two like atoms of a non-metal or metalloid to those atoms.", "Electrons between the atoms, as in an electride, count as an atom's unless the density has a maximum there.", "The remaining notes are on the crystal's structure and ground state.", "r²SCAN can give a metal moments that are too large, or that the real one lacks, and can choose the wrong order."], "caution": "The crystal's structure or ground state is in some doubt; see the notes after the results.", "structure": {"cell": {"a": 4.812, "c": 6.05}, "sites": [["Sc", "2c", "1/3", "2/3", 0.25], ["Zr", "2a", 0, 0, 0], ["Ga", "2d", "1/3", "2/3", 0.75]], "relaxed_in": "r²SCAN", "starting_structure": "a calculated one from the Alexandria database"}, "values": {"mean_charges_e": {"Sc": 1.34, "Zr": 0.59, "Ga": -1.92}, "mean_basin_volumes_Å3": {"Sc": 12.3, "Zr": 20.3, "Ga": 28.1}}, "ground_state": {"method": "r²SCAN", "program": "our DFT code", "energy_above_hull_meV_per_atom": 38, "magnetic_order": "antiferromagnetic"}, "notes_on_the_results": {"notes": ["The remaining notes are on the crystal's structure and ground state.", "In its magnetic order, a distortion strains the crystal by up to 0.8%, which is averaged out in the structure that is given."]}, "run_times": {"this_property": ["Our DFT code, r²SCAN single point with Bader charges (12 atoms, 400 k-points, spin-polarised): 23 s on 16 vCPUs (AMD EPYC)."]}}